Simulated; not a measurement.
{"series": "A radical breaks one of a surface atom's bonds (the etchant: X; the surface: Si₀.₅Ge₀.₅(100)-(2×1), with one X on each dimer atom; the site: atom 53, (*Ge)SiX₃; the bond: to *Ge (a back bond); the atom's end groups: X₃; the atom's bonds to the solid: 1; the atom that the radical attacks: the reacting one; the earlier steps: 2 × X₂)", "what_changes": "the halogen X", "about": "These values are gathered from the members' own records, and the series may have further members that aren't given here. A pair of members is compared in the methods that have both. The methods disagree on it if two put it in opposite orders, each by more than any stated margin, and it's otherwise too close to tell if one is within that margin. Signs are counted likewise. A percentage is null where the mean size is within the margin. Agreement between methods doesn't show that they're right.", "quantities": [{"quantity": "the largest rise on the whole way from the reactants to the products, any desorption included, in eV", "methods_and_checks": [{"for": ["F"], "about": "Plane-wave PAW DFT on slabs in the DFT code, with no zero-point terms. A learned potential proposed the structures, r²SCAN+rVV10 converged them, and any other method is a single point on those. For five abstractions of H from silanes and germane by H or Br atoms in the gas, whose measured activation energies are 0.03 to 0.22 eV, r²SCAN+rVV10 and HSE06-D3(BJ) gave no barrier, and CCSD(T) on r²SCAN+rVV10's paths was 67% too low, so all missed our mark. The highest step of one atom's removal didn't predict the measured activation energies of eight whole etches of Si and SiO₂, and missed our mark. Three of those, all by halogens or their atoms, had a stage for which no path to a stable product was found, and the other five were off by 0.8 eV on average (about 80%). RPBE has no dispersion term, so can put a state that dispersion binds, as it does a large adsorbed molecule, far too high. The methods' agreement is therefore also counted without it."}, {"for": ["Cl"], "about": "Plane-wave PAW DFT on slabs in the DFT code, with no zero-point terms. A learned potential proposed the structures, r²SCAN+rVV10 converged them, and any other method is a single point on those. For five abstractions of H from silanes and germane by H or Br atoms in the gas, whose measured activation energies are 0.03 to 0.22 eV, r²SCAN+rVV10 and HSE06-D3(BJ) gave no barrier, and CCSD(T) on r²SCAN+rVV10's paths was 67% too low, so all missed our mark. The highest step of one atom's removal didn't predict the measured activation energies of eight whole etches of Si and SiO₂, and missed our mark. Three of those, all by halogens or their atoms, had a stage for which no path to a stable product was found, and the other five were off by 0.8 eV on average (about 80%). RPBE has no dispersion term, so can put a state that dispersion binds, as it does a large adsorbed molecule, far too high. The methods' agreement is therefore also counted without it. A value “on a cluster” is a hybrid's on the slab, corrected to the named method on a cluster that is cut from it, and so isn't independent of that hybrid's."}], "members": [{"member": "F", "note": "No saddle was found. Its own record lists a doubt. Earlier steps left its group in a pit, and the value includes the relief of any strain there.", "r²SCAN+rVV10": 0.59, "HSE06-D3(BJ)": 0.48, "rev-vdW-DF2": 0.41, "RPBE": 0.0}, {"member": "Cl", "note": "Its own record lists a doubt. Earlier steps left its group in a pit, and the value includes the relief of any strain there. Its layer is crowded, and the value includes that strain or its relief.", "r²SCAN+rVV10": 0.39, "HSE06-D3(BJ)": 0.55, "rev-vdW-DF2": 0.33, "RPBE": 0.45, "ωB97M-V on a cluster": 0.72}], "agreement": {"margin": 0.03, "all methods but RPBE and ωB97M-V on a cluster": {"on_each_member's_sign": {"agree": 2, "disagree": 0}, "on_each_pair's_order": {"agree": 0, "disagree": 1}}, "all methods": {"on_each_member's_sign": {"agree": 1, "disagree": 0, "too_close_to_tell": 1}, "on_each_pair's_order": {"agree": 0, "disagree": 1}}, "HSE06-D3(BJ) against r²SCAN+rVV10": {"on_each_member's_sign": {"agree": 2, "disagree": 0}, "on_each_pair's_order": {"agree": 0, "disagree": 1}, "mean_difference": 0.025, "mean_absolute_difference_as_percent_of_the_mean_size": 27.6, "mean_absolute_difference_in_changes_between_members_as_percent_of_their_mean_size": 135.0}, "rev-vdW-DF2 against r²SCAN+rVV10": {"on_each_member's_sign": {"agree": 2, "disagree": 0}, "on_each_pair's_order": {"agree": 1, "disagree": 0}, "mean_difference": -0.12, "mean_absolute_difference_as_percent_of_the_mean_size": 24.5, "mean_absolute_difference_in_changes_between_members_as_percent_of_their_mean_size": 60.0}, "RPBE against r²SCAN+rVV10": {"on_each_member's_sign": {"agree": 1, "disagree": 0, "too_close_to_tell": 1}, "on_each_pair's_order": {"agree": 0, "disagree": 1}, "mean_difference": -0.265, "mean_absolute_difference_as_percent_of_the_mean_size": 66.3, "mean_absolute_difference_in_changes_between_members_as_percent_of_their_mean_size": 325.0}}}, {"quantity": "the reaction energy, in eV", "methods_and_checks": [{"for": ["F"], "about": "Plane-wave PAW DFT on slabs in the DFT code, with no zero-point terms. A learned potential proposed the structures, r²SCAN+rVV10 converged them, and any other method is a single point on those. For five abstractions of H from silanes and germane by H or Br atoms in the gas, whose measured activation energies are 0.03 to 0.22 eV, r²SCAN+rVV10 and HSE06-D3(BJ) gave no barrier, and CCSD(T) on r²SCAN+rVV10's paths was 67% too low, so all missed our mark. The highest step of one atom's removal didn't predict the measured activation energies of eight whole etches of Si and SiO₂, and missed our mark. Three of those, all by halogens or their atoms, had a stage for which no path to a stable product was found, and the other five were off by 0.8 eV on average (about 80%). RPBE has no dispersion term, so can put a state that dispersion binds, as it does a large adsorbed molecule, far too high. The methods' agreement is therefore also counted without it."}, {"for": ["Cl"], "about": "Plane-wave PAW DFT on slabs in the DFT code, with no zero-point terms. A learned potential proposed the structures, r²SCAN+rVV10 converged them, and any other method is a single point on those. For five abstractions of H from silanes and germane by H or Br atoms in the gas, whose measured activation energies are 0.03 to 0.22 eV, r²SCAN+rVV10 and HSE06-D3(BJ) gave no barrier, and CCSD(T) on r²SCAN+rVV10's paths was 67% too low, so all missed our mark. The highest step of one atom's removal didn't predict the measured activation energies of eight whole etches of Si and SiO₂, and missed our mark. Three of those, all by halogens or their atoms, had a stage for which no path to a stable product was found, and the other five were off by 0.8 eV on average (about 80%). RPBE has no dispersion term, so can put a state that dispersion binds, as it does a large adsorbed molecule, far too high. The methods' agreement is therefore also counted without it. A value “on a cluster” is a hybrid's on the slab, corrected to the named method on a cluster that is cut from it, and so isn't independent of that hybrid's."}], "members": [{"member": "F", "note": "Its own record lists a doubt. Earlier steps left its group in a pit, and the value includes the relief of any strain there.", "r²SCAN+rVV10": -4.28, "HSE06-D3(BJ)": -4.2, "rev-vdW-DF2": -4.6, "RPBE": -5.1}, {"member": "Cl", "note": "Its own record lists a doubt. Earlier steps left its group in a pit, and the value includes the relief of any strain there. Its layer is crowded, and the value includes that strain or its relief.", "r²SCAN+rVV10": -4.36, "HSE06-D3(BJ)": -4.13, "rev-vdW-DF2": -4.22, "RPBE": -5.86, "ωB97M-V on a cluster": -4.29}], "agreement": {"margin": 0.03, "all methods but RPBE and ωB97M-V on a cluster": {"on_each_member's_sign": {"agree": 2, "disagree": 0}, "on_each_pair's_order": {"agree": 0, "disagree": 1}}, "all methods": {"on_each_member's_sign": {"agree": 2, "disagree": 0}, "on_each_pair's_order": {"agree": 0, "disagree": 1}}, "HSE06-D3(BJ) against r²SCAN+rVV10": {"on_each_member's_sign": {"agree": 2, "disagree": 0}, "on_each_pair's_order": {"agree": 0, "disagree": 1}, "mean_difference": 0.155, "mean_absolute_difference_as_percent_of_the_mean_size": 3.6, "mean_absolute_difference_in_changes_between_members_as_percent_of_their_mean_size": 187.5}, "rev-vdW-DF2 against r²SCAN+rVV10": {"on_each_member's_sign": {"agree": 2, "disagree": 0}, "on_each_pair's_order": {"agree": 0, "disagree": 1}, "mean_difference": -0.09, "mean_absolute_difference_as_percent_of_the_mean_size": 5.3, "mean_absolute_difference_in_changes_between_members_as_percent_of_their_mean_size": 575.0}, "RPBE against r²SCAN+rVV10": {"on_each_member's_sign": {"agree": 2, "disagree": 0}, "on_each_pair's_order": {"agree": 1, "disagree": 0}, "mean_difference": -1.16, "mean_absolute_difference_as_percent_of_the_mean_size": 26.9, "mean_absolute_difference_in_changes_between_members_as_percent_of_their_mean_size": 850.0}}}]}